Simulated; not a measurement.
{"formula": "Tl4CdBr6", "space_group": "P4/mnc", "property": "Bader charges", "method": {"name": "r²SCAN+rVV10, with Bader's analysis of the density", "program": "our DFT code", "known_error": "In our tests on over 100 crystals, our DFT code's and VASP's mean charges of an element differed by 0.01 e in the median, and by about 0.3 e at most, in perchlorates, where our DFT code's match a calculation with all the electrons."}, "notes": ["Sites are numbered by element in the order of the structure's list, and are given only where an element's atoms differ by 0.05 e or more.", "A Bader charge is not an oxidation state: in a salt it's usually smaller, and in an alloy it also counts how the atoms share the space.", "Our own script averages the atoms' charges, and gives any maximum of the density on a bond between two like atoms of a non-metal or metalloid to those atoms.", "The values leave out spin–orbit coupling.", "The remaining notes are on the crystal's structure and ground state.", "Without spin–orbit coupling, the gap in r²SCAN+rVV10 of a halide of Tl or Pb is typically about 10% too narrow.", "With spin–orbit coupling a gap in r²SCAN+rVV10 is usually too narrow, so it needn't be nearer the real one than the gap without."], "structure": {"cell": {"a": 8.593, "c": 9.231}, "sites": [["Tl", "8g", 0.1467, 0.6467, 0.25], ["Cd", "2a", 0, 0, 0], ["Br", "4e", 0, 0, 0.2907], ["Br", "8h", 0.1395, 0.3036, 0]], "relaxed_in": "r²SCAN+rVV10", "starting_structure": "a calculated one from the Alexandria database"}, "values": {"mean_charges_e": {"Tl": 0.68, "Cd": 1.05, "Br": -0.63}, "charges_of_unlike_sites_e": {"Br1": -0.59, "Br2": -0.64}, "mean_basin_volumes_Å3": {"Tl": 29.6, "Cd": 16.8, "Br": 34.3}}, "ground_state": {"method": "r²SCAN+rVV10", "program": "our DFT code", "energy_above_hull_meV_per_atom": 0, "magnetic_order": "none"}, "run_times": {"this_property": ["Our DFT code, r²SCAN+rVV10 single point with Bader charges (22 atoms, 54 k-points): 18 s on 4 vCPUs (AMD EPYC)."]}}